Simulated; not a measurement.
{"property": "capture of carriers at a defect's level", "host": "α-Al₂O₃", "formula": "Al2O3", "space_group": "R-3c", "defect": "Si on a site of Al next to a vacancy of O", "symbol": "Si_Al–v_O", "level": "(-1/-2)", "series": ["Capture at the levels of Si_Al–v_O in α-Al₂O₃", "Capture at the (-1/-2) level of Si_Al in α-Al₂O₃, alone and with a neighbouring defect", "Capture at the (-1/-2) level of v_O in α-Al₂O₃, alone and with a neighbouring defect"], "method": "Every value is calculated by DFT, and not measured, in our plane-wave PAW DFT code. Each is under its method's name: the screened hybrid HSE06; DD-r²SCAN, which is r²SCAN with a share of 1/ε∞ = 0.322 of unscreened exact exchange; the middle-range hybrid HISS; or plain r²SCAN, whose gap is too narrow. The cell has 190 sites, on r²SCAN's lattice, with one mean-value k-point and smooth cutoffs centred on 510 eV (HSE06 and HISS) and 540 eV (DD-r²SCAN and r²SCAN). Each charge's start came from a search of many sites, shapes and spins in r²SCAN and HSE06, on an earlier build. HSE06 relaxed those starts. To find two states that a downhill path joins, one charge's structure is then given the other charge and relaxed. Each method relaxed both states at those spins, and followed each along the line through the minima, with closed shells kept unpolarised. Lower electronic states were searched for at both minima's structures, and not at the other points. The points take a looser SCF tolerance than the default, which moved a test's energy by under 0.2 meV. Where the carrier leaves its orbital on the defect, the difference of the two curves is extended as a straight line. Levels have Kumagai and Oba's correction (Phys. Rev. B 89, 195205), and count from that method's own band edges. The ions beyond the cell are added, as a second vibration that a point charge displaces, to the relaxation energies, Huang–Rhys factors, light, barriers and cross-sections. Cross-sections follow Alkauskas, Yan and Van de Walle (Phys. Rev. B 90, 075202), on each method's anharmonic curves. All take HSE06's electron–phonon coupling with the bands within 26 meV of the edge, uncorrected for the cell's charge, and a point charge's Sommerfeld factor at HSE06's harmonic mean mass. That analysis is by our own code. There is no spin–orbit coupling, dispersion term, vibrational entropy or narrowing of the gap by vibrations.", "lab_check": {"result": "This kind missed most of the marks that were set before it was compared with measurements. Only its levels passed. The figures are HSE06's, mostly for Si, Ge and GaN, and no gate oxide or silicon nitride was checked.", "levels": "Passed in HSE06 and DD-r²SCAN, and missed in the other two. 55 of 57 were found, and missed by 0.13 eV on average (10% of the gap), and by up to 0.67. DD-r²SCAN's missed by 0.13, HISS's by 0.18 and r²SCAN's by 0.28. Differences within a host missed by 0.14 eV, which is 90% of their mean size, though those over 0.2 eV had the right sign in 93% of pairs. The only three in oxides (Ga₂O₃ and ZnO) were all about 0.4 eV too shallow (34 to 71% of their depth). HSE06's gaps of GaN and AlN are 8% too narrow, and the other hybrids' 5 to 16% too wide. Oxides' gaps may be further off.", "relaxation_energies": "Missed. 20 were too large by 0.17 eV on average (53% of the measured mean), as an offset and not a factor, and the other hybrids' were larger still. In GaN about 0.07 eV of that comes from how the measured ones are defined. Changes within a host were good to 28%, and those over 0.1 eV had the right sign in 96% of pairs. Ten phonon energies were 37% too low, largely as they leave out the ions beyond the cell.", "light": "Missed. All 16 energies were too low, by 0.45 eV on average (17%; DD-r²SCAN's missed by 12% and HISS's by 11%) and by up to 1.3 in ZnO, though changes over 0.2 eV within a host all had the right sign. Ten widths in GaN were within 11% on average, but their order was unreliable.", "cross_sections": "Missed badly. 30 of 44 got a value. The 16 that release under three times their relaxation energy were off by a median factor of 10, and by up to 10⁵. The other 14 were off by a median factor of about 6,000, and by up to 10¹⁰ or more, nearly all too low, as were all 7 at attractive centres.", "barriers": "Missed. The cross-sections' own had a value for only 11, which missed by 0.02 eV on average, or as much as their size. Of the 16 classical barriers on the curves, 8 were under 0.1 eV, and the rest were 0.12 to 2.3 eV. So a high barrier or a small cross-section here doesn't show that the real capture is slow."}, "known_error": "A random sample, of 69 levels of 25 defects, was repeated in HSE06 in a cell about twice as large, at one k-point. In gaps over 2 eV the levels moved by 0.3% of the gap on average, the relaxation energies by 1.5% of their mean and the barriers by 5% of theirs. In narrower gaps those were 1.3%, 7% and 27%, the last mostly in a few cases. Cross-sections typically moved under twofold, but at worst by over 10⁵ (in Ge). By the later, fuller set of those repeats, about one in nine distances between the minima, and one in seven Huang–Rhys factors, moved by 10% or more. Searching 26 crossings in all coordinates changed their barriers by about 20% of their mean, and lowered 5 by over 0.1 eV. In a small cell, VASP's HSE06 repeated 172 sums of the two relaxation energies to 0.3% of their mean in the wider gaps, and to 0.5% in the narrower. In one more it ended in another electronic state, and was 55% higher. A barrier that rests on an extended curve is rough. Searching 61 defects again, with three times the random moves, found a lower state at 7 of their 183 stable charges (4%).", "definitions": "Q is the mass-weighted distance along the straight line from the higher charge's minimum (x = 0) to the lower's (x = 1). A charge's relaxation energy is its energy at the other's structure above its own minimum. Its phonon energy is from the cell's curvature along Q about that minimum, and its Huang–Rhys factor counts the phonons in its relaxation. A barrier on the curves is the least classical energy at which the two states meet, with the carrier at its band's edge. Tunnelling or a crossing off the line can make a real activation energy far lower, and a repulsive centre's field adds to it. Marcus's is (released − λ)²/4λ, for the mean relaxation energy λ, where the two are within twofold. A capture is inverted if it releases more than the final charge's relaxation energy. Light's energies are vertical ones, between the level and that band's edge. They're given where they lie in the gap and both charges keep the carrier on the defect, and don't show that it glows. A width is at half height, for a Gaussian. It takes one vibration along the line for all those in the cell, and so is narrower than they would give wherever soft and stiff ones both take part. A cross-section is for direct capture by many phonons alone, into one final structure, and is the coefficient over √(3kT/m), with the density-of-states mass. It leaves out capture through excited or hydrogen-like states, other vibrations, Auger capture and light, so a real one can be far larger. The carrier is taken to be in its band, though many oxides trap holes by themselves. A host's atom between the sites, with an empty site beside it, has sometimes just swung aside by about 1 Å, with its bonds whole. A small v is a vacancy.", "notes_with_values_in_HSE06_unless_they_name_another_method": ["Some of these results are doubtful; see the notes after them."], "band_gap_eV": {"HSE06": 8.11, "DD-r²SCAN": 10.15, "HISS": 9.45, "r²SCAN": 7.15}, "level_above_valence_band_eV": {"HSE06": 6.88, "DD-r²SCAN": 7.89, "HISS": 7.57, "r²SCAN": 6.02}, "distance_between_the_minima_u½Å": {"HSE06": 2.3, "DD-r²SCAN": 2.47, "HISS": 2.46, "r²SCAN": 2.26}, "longest_move_of_an_atom_Å": {"HSE06": 0.32, "DD-r²SCAN": 0.35, "HISS": 0.35, "r²SCAN": 0.31}, "part_of_each_relaxation_energy_from_ions_beyond_the_cell_eV": 0.39, "states": [{"charge": -1, "net_spin_μB": 0, "structure_in_HSE06": "One Si lies between the sites, with 2 O at 1.83 to 1.86 Å and 1 Al at 2.34 Å. A 6-fold site of Al is empty, 1.03 Å from the Si. A 4-fold site of O is empty, 1.01 Å from the Si. The two empty sites are 1.86 Å apart.", "relaxation_energy_eV": {"HSE06": 1.65, "DD-r²SCAN": 1.76, "HISS": 1.77, "r²SCAN": 1.6}, "phonon_energy_meV": {"HSE06": 56, "DD-r²SCAN": 56, "HISS": 56, "r²SCAN": 55}, "Huang_Rhys_factor": {"HSE06": 26.0, "DD-r²SCAN": 28.0, "HISS": 28.0, "r²SCAN": 26.0}}, {"charge": -2, "net_spin_μB": 1, "structure_in_HSE06": "One Si lies 0.81 Å from a 4-fold site of O, with 2 O at 1.90 to 2.37 Å and 2 Al at 2.29 to 2.33 Å. A 6-fold site of Al is empty, 1.13 Å from the Si.", "relaxation_energy_eV": {"HSE06": 1.62, "DD-r²SCAN": 1.8, "HISS": 1.81, "r²SCAN": 1.58}, "phonon_energy_meV": {"HSE06": 46, "DD-r²SCAN": 46, "HISS": 46, "r²SCAN": 46}, "Huang_Rhys_factor": {"HSE06": 30.0, "DD-r²SCAN": 34.0, "HISS": 34.0, "r²SCAN": 29.0}}], "electron_capture": {"reaction": "Si_Al–v_O(-1) + e⁻ → Si_Al–v_O(-2)", "centre": "repulsive", "energy_released_eV": {"HSE06": 1.23, "DD-r²SCAN": 2.26, "HISS": 1.88, "r²SCAN": 1.13}, "barrier_on_the_curves_eV": {"HSE06": 0.03, "DD-r²SCAN": 0.05, "HISS": 0.0, "r²SCAN": 0.04}, "Marcus's_barrier_eV": {"HSE06": 0.02, "DD-r²SCAN": 0.03, "HISS": 0.0, "r²SCAN": 0.03}, "emitted_light_eV": {"DD-r²SCAN": 0.46, "HISS": 0.07}, "absorbed_light_that_frees_the_carrier_eV": {"HSE06": 2.89, "DD-r²SCAN": 4.01, "HISS": 3.64, "r²SCAN": 2.73}, "direct_multiphonon_cross_section_at_300_K_cm²": {"HSE06": 2.1e-18, "DD-r²SCAN": 2e-18, "HISS": 5.2e-18, "r²SCAN": 1.4e-18}, "its_range_among_the_hybrids_in_decades": 0.4, "in_HSE06": {"coupling_eV_per_u½Å": 0.0089, "coupling_taken_at": "Si_Al–v_O(-2)", "Sommerfeld_factor_at_300_K": 0.011, "coefficient_at_300_K_cm³_per_s": 3.9e-11, "cross_section_cm²": {"150 K": 5.5e-19, "450 K": 3.6e-18}, "its_activation_energy_near_300_K_eV": 0.04}}, "hole_capture": {"reaction": "Si_Al–v_O(-2) + h⁺ → Si_Al–v_O(-1)", "centre": "attractive", "energy_released_eV": {"HSE06": 6.88, "DD-r²SCAN": 7.89, "HISS": 7.57, "r²SCAN": 6.02}, "barrier_on_the_curves_eV": {"HSE06": "over 2.5", "DD-r²SCAN": "over 2.5", "HISS": "over 2.5", "r²SCAN": "over 2.5"}, "Marcus's_barrier_eV": {"HSE06": "over 2.5", "DD-r²SCAN": "over 2.5", "HISS": "over 2.5", "r²SCAN": "over 2.5"}, "emitted_light_eV": {"HSE06": 5.23, "DD-r²SCAN": 6.13, "HISS": 5.8, "r²SCAN": 4.42}, "its_width_at_0_K_eV": {"HSE06": 0.68, "DD-r²SCAN": 0.68, "HISS": 0.68, "r²SCAN": 0.67}, "absorbed_light_that_frees_the_carrier_eV": {"DD-r²SCAN": 9.69, "HISS": 9.37}, "doubts_on_the_cross_section": "In HSE06 the capture releases over three times its relaxation energy, where one vibration gives far too little, and other routes usually take over. An attractive centre often captures much faster through its hydrogen-like states.", "direct_multiphonon_cross_section_at_300_K_cm²": {"HSE06": "under 1e-24", "DD-r²SCAN": "under 1e-24", "HISS": "under 1e-24", "r²SCAN": "under 1e-24"}, "in_HSE06": {"coupling_eV_per_u½Å": 0.015, "coupling_taken_at": "Si_Al–v_O(-1)", "Sommerfeld_factor_at_300_K": 31.0}}, "agreement_between_methods": {"the_level_lies": {"in the gap's upper half": "HSE06, DD-r²SCAN, HISS and r²SCAN"}, "the_lower_barrier_on_the_curves_is": {"the electron's": "HSE06, DD-r²SCAN, HISS and r²SCAN"}, "the_electron's_capture_is": {"not inverted": "HSE06 and r²SCAN", "inverted": "DD-r²SCAN and HISS"}, "the_hole's_capture_is": {"inverted": "HSE06, DD-r²SCAN, HISS and r²SCAN"}, "range_of_λ_among_the_hybrids_as_percent_of_its_mean": 9}, "atoms_in_HSE06": {"orbital_that_takes_the_carrier": "By Löwdin's projections at x = 0.5 and one k-point, which can make like atoms differ, it has 60% on Si1 (mostly p), 9% on O1 (mostly p) and 7% on Al2 (mostly p), and 1% on the half of the atoms that is furthest from the defect.", "bonds_and_near_distances_that_change_most_Å_from_-1_to_-2": ["O1–Si1 1.857 → 2.371", "Al6–O1 1.927 → 1.779", "Al4–O1 1.981 → 1.839", "Al5–O1 1.977 → 1.856", "O7–Al7 2.014 → 1.924", "O2–Si1 1.828 → 1.898"], "columns": "atom | place at x = 0, in Å from the defect's middle | move to x = 1, in Å | moments at x = 0 and 1, in μB | Bader charges likewise", "nearest_atoms": ["Si1 | 0.23 0.17 0.00 | -0.21 0.05 -0.03 | 0.00 0.52 | 0.26 -0.52", "O1 | 1.89 -0.53 -0.46 | 0.32 -0.06 -0.02 | 0.00 0.07 | -1.71 -1.69", "O2 | 1.03 0.60 1.59 | -0.06 -0.02 -0.01 | 0.00 0.02 | -1.73 -1.72", "O3 | -0.42 -2.38 -0.47 | -0.04 -0.06 0.01 | 0.00 0.06 | -1.69 -1.70", "Al1 | -2.07 0.63 -1.77 | 0.00 0.02 0.08 | 0.00 0.02 | 2.57 2.56", "Al2 | -2.00 0.40 0.99 | -0.05 0.06 0.01 | 0.00 0.06 | 2.52 2.50", "Al3 | 0.47 2.10 -1.30 | 0.01 -0.03 0.00 | 0.00 0.05 | 2.46 2.46", "O4 | 1.09 -2.07 1.87 | 0.00 -0.01 0.00 | 0.00 0.00 | -1.71 -1.71", "O5 | -1.28 -0.82 2.05 | -0.02 0.01 -0.02 | 0.00 0.01 | -1.72 -1.71", "O6 | -2.70 1.82 -0.45 | -0.09 0.05 0.01 | 0.00 0.02 | -1.73 -1.74", "O7 | -1.30 2.06 1.71 | -0.05 0.06 0.06 | 0.00 0.03 | -1.72 -1.74", "Al4 | 2.77 0.65 0.86 | -0.04 -0.05 -0.04 | 0.00 0.01 | 2.58 2.59", "Al5 | 2.75 0.65 -1.79 | 0.04 -0.05 0.02 | 0.00 0.01 | 2.59 2.59", "Al6 | 2.66 -2.11 -1.25 | 0.04 -0.01 0.01 | 0.00 0.01 | 2.59 2.59", "Al7 | -2.05 3.35 3.06 | 0.00 0.01 0.01 | 0.00 0.00 | 2.58 2.58"]}, "curves_in_HSE06": {"columns": "x | Q in u½Å | the cell's energy in eV above its own minimum, of Si_Al–v_O(-1) | of Si_Al–v_O(-2). Brackets mark a point that the curve leaves out, as one charge's electrons are changing their state there or before it, and a dash one that wasn't obtained.", "points": ["-0.86 | -1.97 | 2.673 | –", "-0.68 | -1.57 | 1.461 | –", "-0.49 | -1.13 | 0.650 | –", "-0.30 | -0.68 | 0.205 | (1.973)", "0.00 | 0.00 | 0.000 | 1.224", "0.25 | 0.57 | 0.105 | 0.704", "0.50 | 1.15 | 0.374 | 0.319", "0.75 | 1.72 | 0.766 | 0.081", "1.00 | 2.30 | 1.258 | 0.000", "1.33 | 3.05 | 2.051 | 0.146", "1.67 | 3.83 | 3.045 | 0.605", "2.01 | 4.62 | 4.279 | 1.402", "2.37 | 5.45 | 5.851 | 2.600"]}, "host_crystal": {"primitive_cell_Å": ["-4.7596 0.0000 0.0000", "2.3798 -4.1219 0.0000", "-2.3798 1.3740 4.3321"], "supercell_matrix": [[-2, -3, -1], [0, 2, -1], [3, 0, -1]], "nearest_image_Å": 12.7, "means_over_directions_in_r²SCAN": {"optical_permittivity": 3.1, "static_permittivity": 10.1, "mean_longitudinal_optical_phonon_meV": 108}, "masses_of_one_band_and_valley_in_HSE06": {"electron": {"density_of_states": 0.38, "harmonic_mean": 0.38}, "hole": {"density_of_states": 2.1, "harmonic_mean": 0.9}}}, "notes_on_the_results": {"notes_with_values_in_HSE06_unless_they_name_another_method": ["In Si_Al–v_O(-1), Si has left its site.", "At the other charge's structure Si_Al–v_O(-1) has a lower electronic state than the one whose values are given: by 0.06 eV in DD-r²SCAN (net spin 0 μB)."]}, "run_times": ["HSE06 relaxation and search for lower electronic states in our DFT code, 3 runs (189 atoms): 20 to 32 s each on one H100.", "HSE06 in our DFT code: both charges' relaxations, the points of both curves, and the searches for lower electronic states (189 atoms): 151 s on one H100.", "HSE06 relaxation of the perfect supercell, and band edges in the primitive cell, in our DFT code (190 atoms): 22 s on one H200.", "HSE06 electron–phonon couplings with the band edges in our DFT code (189 atoms): 103 s on one H100.", "DD-r²SCAN in our DFT code: both charges' relaxations, the points of both curves, and the searches for lower electronic states (189 atoms): 213 s on one H100.", "DD-r²SCAN relaxation of the perfect supercell, and band edges in the primitive cell, in our DFT code (190 atoms): 14 s on one H200.", "HISS in our DFT code: both charges' relaxations, the points of both curves, and the searches for lower electronic states (189 atoms): 216 s on one H100.", "HISS relaxation of the perfect supercell, and band edges in the primitive cell, in our DFT code (190 atoms): 28 s on one H200.", "r²SCAN in our DFT code: both charges' relaxations, the points of both curves, and the searches for lower electronic states (189 atoms): 798 s on 32 vCPUs (AMD EPYC 9755).", "r²SCAN relaxation of the perfect supercell, and band edges in the primitive cell, in our DFT code (190 atoms): 12 s on 32 vCPUs (AMD EPYC)."]}